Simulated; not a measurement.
{"formula": "Mg2RuSn", "space_group": "P6_3/mmc", "property": "relaxed structure and formation energy", "method": {"name": "r²SCAN", "program": "dft", "known_error": "On alloys and other crystals with few anions or none in our tests, it missed measured formation enthalpies by 0.05 eV per atom and volumes by 1.5% on average. Its competing phases and elements may have used any of our builds. Put on one zero, their energies agreed within 0.13 meV per atom in nine of ten, but about one magnetic run in fifty ended in another state."}, "notes": ["A learned potential took the relaxation's first steps, and DFT finished it. No distortion of lower symmetry was looked for, except any that an order of spins or orbitals brings, so the crystal may be unstable against one.", "The values with spin–orbit coupling rest on a further run, with no atom moved. All the others leave it out.", "The hull is built from a list of measured and predicted phases of these elements, in the same method. Most of those were relaxed by a learned potential and then loosely by DFT, which in a few left the potential's cell as it was.", "In our tests the cohesive energies of 22 transition metals missed by 0.4 eV per atom on average, and a compound carries its elements' errors in proportion.", "The states at the Fermi level are averaged over about 0.1 eV.", "The formation energy is relative to hcp Mg, hcp Ru and grey Sn.", "Our list of phases has no other structure of this formula, so none was compared.", "r²SCAN puts grey tin, the reference for Sn, about 0.1 eV per atom too far below white tin, the metal (against the real difference in Mehl et al., arXiv:2010.07168). So a metal's formation energy can be about 0.1 eV too high for each Sn atom, as our fit to measured intermetallics also finds, with a wide scatter. That changes its energy above the hull only where elemental Sn is a competing phase."], "structure": {"cell": {"a": 4.543, "c": 8.645}, "sites": [["Mg", "4f", "1/3", "2/3", 0.5761], ["Ru", "2c", "1/3", "2/3", 0.25], ["Sn", "2b", 0, 0, 0.25]], "relaxed_in": "r²SCAN", "before_relaxation": {"source": "a calculated one from the Alexandria database", "space_group": "P6_3/mmc", "cell": {"a": 4.585, "c": 8.624}, "sites": [["Mg", "4f", "1/3", "2/3", 0.5759], ["Ru", "2c", "1/3", "2/3", 0.25], ["Sn", "2b", 0, 0, 0.25]]}}, "values": {"formation_energy_eV_per_atom": -0.178, "energy_above_hull_meV_per_atom": 32, "cohesive_energy_eV_per_atom": 3.42, "band_gap_eV": 0.0, "states_at_fermi_level_per_eV_per_atom": 0.53, "unenhanced_sommerfeld_coefficient_mJ_per_K2_per_mol_of_atoms": 1.25, "density_g_per_cm3": 5.77, "volume_Å3_per_atom": 19.31, "magnetic_order": "none", "formation_energy_with_spin_orbit_eV_per_atom": -0.178, "band_gap_with_spin_orbit_eV": 0.0, "states_at_fermi_level_with_spin_orbit_per_eV_per_atom": 0.53, "dimensions_of_bonding": 3, "is_polar": false, "nearest_neighbours_Å": {"Ru–Sn": 2.62, "Mg–Ru": 2.82}, "neighbours": {"Mg": "4 Ru (1 at 2.82 and 3 at 3.02 Å), 4 Mg (3 at 2.93 and 1 at 3.01 Å) and 3 Sn at 3.02 Å", "Ru": "3 Sn at 2.62 Å and 8 Mg (2 at 2.82 and 6 at 3.02 Å)", "Sn": "3 Ru at 2.62 Å and 6 Mg at 3.02 Å"}, "lowest_mixture_of_other_formulas": [{"formula": "MgRuSn", "space_group": "P4/nmm", "share_of_atoms": 0.45, "formation_energy_eV_per_atom": -0.215, "structure_is_from": "OQMD"}, {"formula": "Mg2Sn", "space_group": "Fm-3m", "share_of_atoms": 0.3, "formation_energy_eV_per_atom": -0.26, "structure_is_from": "the Materials Project"}, {"formula": "Mg3Ru2", "space_group": "P4_132", "share_of_atoms": 0.25, "formation_energy_eV_per_atom": -0.138, "structure_is_from": "the Materials Project"}], "energy_above_that_mixture_meV_per_atom": 32}, "notes_on_the_results": {"notes": ["The relaxed crystal is itself among the listed phases, one from Alexandria.", "No lower state came from starting with parallel or opposed spins."]}, "run_times": {"relaxation_and_ground_state": ["The learned potential PET-MAD, first guess at the structure, which DFT may not use (8 atoms): 11 s on 4 vCPUs (AMD EPYC).", "r²SCAN single point, 9 runs: from 3 s (8 atoms, 256 k-points, light settings) to 52 s (16 atoms, 128 k-points, spin-polarised, light settings) on 4 vCPUs, summing to 2.7 min.", "r²SCAN relaxation, 2 runs (8 atoms): 11 s (320 k-points, 5 steps) and 33 s (726 k-points, 4 steps) on 4 vCPUs (Intel Xeon).", "r²SCAN single point with band energies (8 atoms, 405 k-points, bands at 147 k-points): 19 s on 4 vCPUs (Intel Xeon 6975P-C).", "r²SCAN single point with density of states (8 atoms, 196 k-points, 1,568-point k-mesh for the density of states): 7 s on 4 vCPUs (Intel Xeon 6975P-C).", "r²SCAN+SOC single point with density of states (8 atoms, 196 k-points, 1,568-point k-mesh for the density of states): 3 s on one H100 GPU.", "Together these used 16 vCPU-minutes and 3 s of an H100."]}}